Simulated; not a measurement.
{"formula": "Sr4Sn4O11", "space_group": "Pm", "property": "refractive index and optical absorption", "method": {"name": "r²SCAN by independent particles, moved to HSE06's gap, without excitons, local fields, phonons or spin–orbit coupling", "program": "dft", "known_error": "In our tests on 54 crystals with direct gaps over 1.2 eV, it missed the refractive index measured below the gap by 3% on average, while Abbe numbers were about a quarter too high, and absorption near the edge was often only half the measured."}, "notes": ["The onsets share the error of HSE06's gap. In our tests on 31 oxides and halides of Zn, Cd, Ga, In, Ge, Sn or Sb, HSE06's gap was nearly always narrower than the measured one, by 0.55 eV on average.", "Coordinates of k are in the reciprocal axes of the conventional cell.", "The remaining notes are on the crystal's structure and ground state.", "The gap of an oxide of Zn, Cd, In or tetravalent Sn in r²SCAN is often half the real one."], "values": {"refractive_index_at_long_wavelengths": 2.25, "electronic_permittivity": 5.09, "refractive_index_at_589_nm": 2.44, "refractive_index_at_589_nm_by_polarisation": {"at 32° from c": 2.26, "at 32° from a": 2.27, "along b": 2.8}, "birefringence_at_long_wavelengths": 0.378, "birefringence_at_589_nm": 0.539, "abbe_number": null, "onset_of_direct_absorption_at_1_per_μm_eV": 1.44, "onset_above_band_gap_eV": 0.8, "onset_of_direct_absorption_at_10_per_μm_eV": 2.31, "direct_absorption_at_589_nm_per_μm": 7.4, "efficiency_of_an_ideal_solar_cell_0.5_μm_thick_by_direct_absorption_percent": 9.7}, "structure": {"cell": {"a": 5.796, "b": 7.876, "c": 5.824, "beta": 90.27}, "sites": [["Sr", "1a", 0, 0, 0], ["Sr", "1a", 0.4947, 0, 0.5038], ["Sr", "1b", 0.5007, 0.5, 0.5618], ["Sr", "1b", 0.9846, 0.5, 0.0569], ["Sn", "2c", 0.4938, 0.2506, 0.0311], ["Sn", "2c", 0.997, 0.26, 0.5311], ["O", "1a", 0.5684, 0, 0.0539], ["O", "1a", 0.9301, 0, 0.5417], ["O", "1b", 0.4169, 0.5, 0.0055], ["O", "2c", 0.2144, 0.2208, 0.2479], ["O", "2c", 0.2789, 0.213, 0.7504], ["O", "2c", 0.7117, 0.2925, 0.3091], ["O", "2c", 0.772, 0.2866, 0.8119]], "relaxed_in": "r²SCAN", "starting_structure": "a calculated one from the Open Quantum Materials Database"}, "ground_state": {"method": "r²SCAN", "program": "dft", "energy_above_hull_meV_per_atom": 84, "magnetic_order": "none"}, "notes_on_the_results": {"notes": ["Every transition is moved up by 0.42 eV, which makes the least direct gap 1.42 eV, as in HSE06. The band gap in HSE06 is 0.63 eV, and without phonons nothing is absorbed between the two.", "The transition across r²SCAN's least direct gap, at the zone-boundary point k = (0, 0.5, 0), is allowed: its Kane energy 2|p|²/m is 1.61 eV, as a mean over polarisations.", "Some polarisation reaches 1 per μm at 1.42 eV, and at 2.10 eV all of them do, a spread of 0.68 eV. The first polarisation lies along b and the last at 23° from a, 90° apart.", "Up to 8 eV, the mean ε₂, smoothed, has peaks of 3.8 at 2.6 eV, 2.9 at 3.9 eV and 2.1 at 6.1 eV.", "Light of 589 nm lies above the direct gap, so the index there is the real part of a complex one, which we haven't tested and which can change fast with the wavelength. The mean index doesn't rise from 656 nm to 486, where it is 2.44 and 2.42, so it has no Abbe number.", "The mean indices, the absorption, its onsets and the efficiency are from n and k averaged over the three principal polarisations, whose permittivities are the eigenvalues of the complex tensor. The electronic permittivity is the mean of those eigenvalues in the static limit, and so needn't be the mean index squared. At 589 nm the three polarisations have indices of 2.26, 2.27 and 2.80, and coefficients 4πk/λ of 1.0, 1.1 and 20 per μm. The onsets that are given for single polarisations are for linear ones, which needn't be these. Where the polarisations differ much, a real film or powder can be far from their mean, depending on its grains' size and orientation.", "Sunlight (AM1.5G) offers 61.3 mA/cm² above the band gap of 0.63 eV, of which a film 500 nm thick on a mirror, with no reflection at its front, absorbs 30.8 by direct transitions. With only the radiative loss of a perfect absorber with that gap, a film's efficiency would be 9.7%. With so indirect a gap a real film also absorbs with a phonon's help, as silicon does, and could be far more efficient."]}, "run_times": {"this_property": ["HSE06 single point with band energies (19 atoms, 60 k-points, bands at 3 k-points): 51 s on 16 vCPUs (AMD EPYC).", "r²SCAN single point with independent-particle optics, 2 runs (19 atoms, 108 k-points): 72 s (1 k-point for the optics, 45 empty bands) and 42 min (78 empty bands) on 4 vCPUs (AMD EPYC).", "Together these used 3.1 vCPU-hours."]}}